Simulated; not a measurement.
{"material": "amorphous La₀.₈Ga₀.₂O₁.₅ on 4H-SiC", "family": "amorphous insulators on GaN and silicon carbide", "design": {"channel": "4H-SiC", "host": "La", "guest": "Ga", "share": 0.2, "nitrogen": 0}, "what": "one periodic stack of amorphous La₀.₈Ga₀.₂O₁.₅ and 4H-SiC(0001), with two interfaces", "formula": "Ga7La29C120H24O66Si120", "method": "Quenched from the melt with the learned potential PET-MAD, and partly relaxed in r²SCAN with the channel's inner planes held. The barriers use this stack's line-up, HSE06 edges for the channel, and dielectric-dependent PBE0 edges for the vibrating glass. The channel is two mirrored halves, whose backs are capped with hydrogen and face each other across a gap.", "check_against_measurements": {"summary": "Barriers for holes were compared with 18 photoemission values from three groups, mostly of simple oxides on GaN. A change of insulator within one group's values was 0.63 eV off, against 1.03 eV for predicting no change, but among the metal oxides alone it was hardly better than predicting no change. Barriers for electrons failed the same check (1.6 eV off, no better than no change), and oxynitrides, the interface's own dipole and the other properties are unchecked.", "properties": {"barrier for holes": {"bar": "missed, with an error in a change of 0.63 eV, where 0.5 was allowed and predicting no change gives 1.03", "least_change_taken_as_resolved": "0.65 eV"}}, "failed": {"barrier for electrons": "an error in a change of 1.63 eV, against a bar of 0.50 and 1.60 for predicting no change"}}, "known_limit": "Against 12 measured cases on GaN and SiC, ten of this method's conduction edges were within about 0.8 eV, as often high as low. MgO's was about 3 eV too low, and that of an oxide of Al and Ti 1.5 eV too high. So a change in the barrier for electrons between insulators was no better than predicting none.", "caveats": ["By our own rule, a cell is partly crystallised if its cations' strongest Bragg peak is over half a perfect crystal's. Glassy ones have 0.15 to 0.4 of it, and some lie between.", "The hybrid's gaps of these glasses can miss those of real films by about 2 eV either way. Silica's is 9.9 eV against a measured 8.9 (Afanas'ev and Stesmans, 2000), and MgO's barriers on GaN are 2.3 eV for holes and 0.1 for electrons, against a measured 1.2 and 2.8 (Supardan and colleagues, 2019)."], "quench_ps": 14.1, "partly_crystallised": false, "strongest_bragg_peak_of_the_cations": 0.474, "barriers_ev": {"electrons": 0.271, "holes": 1.762}, "r2scan_gap_at_one_k_point_ev": 1.395, "largest_force_left_ev_angstrom": 0.14, "structure_from_learned_potential": {"lattice_angstrom": [[9.228, 5.328, 0.0], [-9.228, 5.328, 0.0], [0.0, 0.0, 46.412]], "sites_fractional": [["Si", 0.9997, 0.5017, 0.5915], ["Si", 0.1651, 0.8385, 0.5917], ["Si", 0.0011, 0.007, 0.5903], ["Si", 0.1683, 0.3369, 0.5892], ["Si", 0.3301, 0.6694, 0.5898], ["Si", 0.3342, 0.1699, 0.5907], ["Si", 0.5013, 0.5048, 0.5915], ["Si", 0.6691, 0.8359, 0.5884], ["Si", 0.5037, 0.9992, 0.5901], ["Si", 0.6643, 0.3351, 0.5933], ["Si", 0.838, 0.6724, 0.5918], ["Si", 0.8312, 0.1688, 0.5891], ["C", 0.1638, 0.6699, 0.5778], ["C", 0.3346, 0.0016, 0.5779], ["C", 0.1681, 0.1702, 0.5766], ["C", 0.335, 0.5038, 0.5771], ["C", 0.4995, 0.8321, 0.5759], ["C", 0.5007, 0.3377, 0.578], ["C", 0.6692, 0.6673, 0.5773], ["C", 0.8341, 0.0038, 0.5763], ["C", 0.6659, 0.1707, 0.5771], ["C", 0.8331, 0.5019, 0.5788], ["C", 0.0006, 0.8387, 0.5773], ["C", 0.0003, 0.3366, 0.5768], ["Si", 0.1659, 0.6673, 0.5365], ["Si", 0.3333, 0.0001, 0.5367], ["Si", 0.167, 0.167, 0.536], ["Si", 0.3342, 0.5007, 0.5362], ["Si", 0.4997, 0.8331, 0.5357], ["Si", 0.5004, 0.3345, 0.5368], ["Si", 0.667, 0.6661, 0.5363], ["Si", 0.8335, 0.0006, 0.5358], ["Si", 0.6663, 0.1679, 0.5364], ["Si", 0.833, 0.5001, 0.537], ["Si", 1.0, 0.8341, 0.5364], ["Si", 0.9999, 0.3341, 0.536], ["C", 0.1667, 0.5, 0.5228], ["C", 0.3333, 0.8333, 0.5228], ["C", 0.1667, 1.0, 0.5228], ["C", 0.3333, 0.3333, 0.5228], ["C", 0.5, 0.6667, 0.5228], ["C", 0.5, 0.1667, 0.5228], ["C", 0.6667, 0.5, 0.5228], ["C", 0.8333, 0.8333, 0.5228], ["C", 0.6667, 1.0, 0.5228], ["C", 0.8333, 0.3333, 0.5228], ["C", 0.0, 0.6667, 0.5228], ["C", 0.0, 0.1667, 0.5228], ["Si", 0.1667, 0.5, 0.482], ["Si", 0.3333, 0.8333, 0.482], ["Si", 0.1667, 1.0, 0.482], ["Si", 0.3333, 0.3333, 0.482], ["Si", 0.5, 0.6667, 0.482], ["Si", 0.5, 0.1667, 0.482], ["Si", 0.6667, 0.5, 0.482], ["Si", 0.8333, 0.8333, 0.482], ["Si", 0.6667, 1.0, 0.482], ["Si", 0.8333, 0.3333, 0.482], ["Si", 0.0, 0.6667, 0.482], ["Si", 0.0, 0.1667, 0.482], ["C", 0.1667, 0.6667, 0.4684], ["C", 0.3333, 0.0, 0.4684], ["C", 0.1667, 0.1667, 0.4684], ["C", 0.3333, 0.5, 0.4684], ["C", 0.5, 0.8333, 0.4684], ["C", 0.5, 0.3333, 0.4684], ["C", 0.6667, 0.6667, 0.4684], ["C", 0.8333, 0.0, 0.4684], ["C", 0.6667, 0.1667, 0.4684], ["C", 0.8333, 0.5, 0.4684], ["C", 0.0, 0.8333, 0.4684], ["C", 0.0, 0.3333, 0.4684], ["Si", 0.1667, 0.6667, 0.4277], ["Si", 0.3333, 0.0, 0.4277], ["Si", 0.1667, 0.1667, 0.4277], ["Si", 0.3333, 0.5, 0.4277], ["Si", 0.5, 0.8333, 0.4277], ["Si", 0.5, 0.3333, 0.4277], ["Si", 0.6667, 0.6667, 0.4277], ["Si", 0.8333, 0.0, 0.4277], ["Si", 0.6667, 0.1667, 0.4277], ["Si", 0.8333, 0.5, 0.4277], ["Si", 0.0, 0.8333, 0.4277], ["Si", 0.0, 0.3333, 0.4277], ["C", 1.0, 0.5, 0.4143], ["C", 0.1667, 0.8333, 0.4143], ["C", 0.0, 0.0, 0.4143], ["C", 0.1667, 0.3333, 0.4143], ["C", 0.3333, 0.6667, 0.4143], ["C", 0.3333, 0.1667, 0.4143], ["C", 0.5, 0.5, 0.4143], ["C", 0.6667, 0.8333, 0.4143], ["C", 0.5, 1.0, 0.4143], ["C", 0.6667, 0.3333, 0.4143], ["C", 0.8333, 0.6667, 0.4143], ["C", 0.8333, 0.1667, 0.4143], ["Si", 1.0, 0.5, 0.3735], ["Si", 0.1667, 0.8333, 0.3735], ["Si", 0.0, 0.0, 0.3735], ["Si", 0.1667, 0.3333, 0.3735], ["Si", 0.3333, 0.6667, 0.3735], ["Si", 0.3333, 0.1667, 0.3735], ["Si", 0.5, 0.5, 0.3735], ["Si", 0.6667, 0.8333, 0.3735], ["Si", 0.5, 1.0, 0.3735], ["Si", 0.6667, 0.3333, 0.3735], ["Si", 0.8333, 0.6667, 0.3735], ["Si", 0.8333, 0.1667, 0.3735], ["C", 0.1667, 0.6667, 0.3599], ["C", 0.3333, 0.0, 0.3599], ["C", 0.1667, 0.1667, 0.3599], ["C", 0.3333, 0.5, 0.3599], ["C", 0.5, 0.8333, 0.3599], ["C", 0.5, 0.3333, 0.3599], ["C", 0.6667, 0.6667, 0.3599], ["C", 0.8333, 0.0, 0.3599], ["C", 0.6667, 0.1667, 0.3599], ["C", 0.8333, 0.5, 0.3599], ["C", 0.0, 0.8333, 0.3599], ["C", 0.0, 0.3333, 0.3599], ["H", 0.1667, 0.6667, 0.3368], ["H", 0.3333, 0.0, 0.3368], ["H", 0.1667, 0.1667, 0.3368], ["H", 0.3333, 0.5, 0.3368], ["H", 0.5, 0.8333, 0.3368], ["H", 0.5, 0.3333, 0.3368], ["H", 0.6667, 0.6667, 0.3368], ["H", 0.8333, 0.0, 0.3368], ["H", 0.6667, 0.1667, 0.3368], ["H", 0.8333, 0.5, 0.3368], ["H", 0.0, 0.8333, 0.3368], ["H", 0.0, 0.3333, 0.3368], ["Si", 0.0015, 0.501, 0.9998], ["Si", 0.1634, 0.8301, 0.9972], ["Si", 0.9966, 0.9972, 0.9978], ["Si", 0.1713, 0.3309, 0.9989], ["Si", 0.3337, 0.6642, 0.0006], ["Si", 0.3354, 0.1644, 0.9988], ["Si", 0.5002, 0.4986, 0.0043], ["Si", 0.6597, 0.8242, 0.0011], ["Si", 0.5008, 0.9967, 0.998], ["Si", 0.6714, 0.3397, 0.9998], ["Si", 0.8289, 0.6667, 0.0019], ["Si", 0.8315, 0.165, 0.9993], ["C", 0.1673, 0.6671, 0.0131], ["C", 0.3327, 0.9961, 0.0119], ["C", 0.1665, 0.1631, 0.0125], ["C", 0.3317, 0.4976, 0.0145], ["C", 0.498, 0.8321, 0.014], ["C", 0.5004, 0.3306, 0.0139], ["C", 0.6644, 0.6643, 0.0162], ["C", 0.8301, 0.9967, 0.0127], ["C", 0.6656, 0.1671, 0.0125], ["C", 0.836, 0.502, 0.0143], ["C", 0.0001, 0.8336, 0.0128], ["C", 0.0018, 0.3319, 0.0124], ["Si", 0.1667, 0.6674, 0.0538], ["Si", 0.333, 0.9989, 0.0532], ["Si", 0.1664, 0.1656, 0.0535], ["Si", 0.3329, 0.4994, 0.0548], ["Si", 0.4995, 0.8337, 0.0543], ["Si", 0.5, 0.3328, 0.0545], ["Si", 0.6661, 0.6663, 0.0557], ["Si", 0.8331, 0.9996, 0.0537], ["Si", 0.6662, 0.1665, 0.0536], ["Si", 0.8341, 0.5002, 0.0545], ["Si", 0.0008, 0.834, 0.0537], ["Si", 0.0004, 0.3329, 0.0536], ["C", 0.1667, 0.5, 0.0677], ["C", 0.3333, 0.8333, 0.0677], ["C", 0.1667, 1.0, 0.0677], ["C", 0.3333, 0.3333, 0.0677], ["C", 0.5, 0.6667, 0.0677], ["C", 0.5, 0.1667, 0.0677], ["C", 0.6667, 0.5, 0.0677], ["C", 0.8333, 0.8333, 0.0677], ["C", 0.6667, 1.0, 0.0677], ["C", 0.8333, 0.3333, 0.0677], ["C", 0.0, 0.6667, 0.0677], ["C", 0.0, 0.1667, 0.0677], ["Si", 0.1667, 0.5, 0.1085], ["Si", 0.3333, 0.8333, 0.1085], ["Si", 0.1667, 1.0, 0.1085], ["Si", 0.3333, 0.3333, 0.1085], ["Si", 0.5, 0.6667, 0.1085], ["Si", 0.5, 0.1667, 0.1085], ["Si", 0.6667, 0.5, 0.1085], ["Si", 0.8333, 0.8333, 0.1085], ["Si", 0.6667, 1.0, 0.1085], ["Si", 0.8333, 0.3333, 0.1085], ["Si", 0.0, 0.6667, 0.1085], ["Si", 0.0, 0.1667, 0.1085], ["C", 0.1667, 0.6667, 0.1221], ["C", 0.3333, 0.0, 0.1221], ["C", 0.1667, 0.1667, 0.1221], ["C", 0.3333, 0.5, 0.1221], ["C", 0.5, 0.8333, 0.1221], ["C", 0.5, 0.3333, 0.1221], ["C", 0.6667, 0.6667, 0.1221], ["C", 0.8333, 0.0, 0.1221], ["C", 0.6667, 0.1667, 0.1221], ["C", 0.8333, 0.5, 0.1221], ["C", 0.0, 0.8333, 0.1221], ["C", 0.0, 0.3333, 0.1221], ["Si", 0.1667, 0.6667, 0.1628], ["Si", 0.3333, 0.0, 0.1628], ["Si", 0.1667, 0.1667, 0.1628], ["Si", 0.3333, 0.5, 0.1628], ["Si", 0.5, 0.8333, 0.1628], ["Si", 0.5, 0.3333, 0.1628], ["Si", 0.6667, 0.6667, 0.1628], ["Si", 0.8333, 0.0, 0.1628], ["Si", 0.6667, 0.1667, 0.1628], ["Si", 0.8333, 0.5, 0.1628], ["Si", 0.0, 0.8333, 0.1628], ["Si", 0.0, 0.3333, 0.1628], ["C", 1.0, 0.5, 0.1762], ["C", 0.1667, 0.8333, 0.1762], ["C", 0.0, 0.0, 0.1762], ["C", 0.1667, 0.3333, 0.1762], ["C", 0.3333, 0.6667, 0.1762], ["C", 0.3333, 0.1667, 0.1762], ["C", 0.5, 0.5, 0.1762], ["C", 0.6667, 0.8333, 0.1762], ["C", 0.5, 1.0, 0.1762], ["C", 0.6667, 0.3333, 0.1762], ["C", 0.8333, 0.6667, 0.1762], ["C", 0.8333, 0.1667, 0.1762], ["Si", 1.0, 0.5, 0.217], ["Si", 0.1667, 0.8333, 0.217], ["Si", 0.0, 0.0, 0.217], ["Si", 0.1667, 0.3333, 0.217], ["Si", 0.3333, 0.6667, 0.217], ["Si", 0.3333, 0.1667, 0.217], ["Si", 0.5, 0.5, 0.217], ["Si", 0.6667, 0.8333, 0.217], ["Si", 0.5, 1.0, 0.217], ["Si", 0.6667, 0.3333, 0.217], ["Si", 0.8333, 0.6667, 0.217], ["Si", 0.8333, 0.1667, 0.217], ["C", 0.1667, 0.6667, 0.2306], ["C", 0.3333, 0.0, 0.2306], ["C", 0.1667, 0.1667, 0.2306], ["C", 0.3333, 0.5, 0.2306], ["C", 0.5, 0.8333, 0.2306], ["C", 0.5, 0.3333, 0.2306], ["C", 0.6667, 0.6667, 0.2306], ["C", 0.8333, 0.0, 0.2306], ["C", 0.6667, 0.1667, 0.2306], ["C", 0.8333, 0.5, 0.2306], ["C", 0.0, 0.8333, 0.2306], ["C", 0.0, 0.3333, 0.2306], ["H", 0.1667, 0.6667, 0.2536], ["H", 0.3333, 0.0, 0.2536], ["H", 0.1667, 0.1667, 0.2536], ["H", 0.3333, 0.5, 0.2536], ["H", 0.5, 0.8333, 0.2536], ["H", 0.5, 0.3333, 0.2536], ["H", 0.6667, 0.6667, 0.2536], ["H", 0.8333, 0.0, 0.2536], ["H", 0.6667, 0.1667, 0.2536], ["H", 0.8333, 0.5, 0.2536], ["H", 0.0, 0.8333, 0.2536], ["H", 0.0, 0.3333, 0.2536], ["La", 0.1505, 0.6856, 0.667], ["O", 0.4443, 0.1594, 0.7523], ["La", 0.1202, 0.1149, 0.7808], ["O", 0.4419, 0.9913, 0.816], ["O", 0.7053, 0.9471, 0.7251], ["O", 0.9601, 0.3695, 0.8484], ["La", 0.6418, 0.6966, 0.8666], ["O", 0.337, 0.6522, 0.9658], ["O", 0.5039, 0.5245, 0.6282], ["O", 0.74, 0.5467, 0.751], ["La", 0.4552, 0.0892, 0.659], ["La", 0.0924, 0.3573, 0.7221], ["O", 0.712, 0.1735, 0.7882], ["O", 0.6805, 0.3623, 0.9652], ["Ga", 0.0639, 0.9742, 0.8429], ["Ga", 0.9935, 0.8701, 0.6481], ["O", 0.8531, 0.6852, 0.6276], ["O", 0.6658, 0.0845, 0.8977], ["O", 0.5894, 0.5915, 0.7039], ["La", 0.5634, 0.1981, 0.93], ["O", 0.7253, 0.5777, 0.8962], ["La", 0.2238, 0.5249, 0.8608], ["O", 0.7607, 0.4589, 0.8149], ["La", 0.4351, 0.7338, 0.7177], ["O", 0.5292, 0.7895, 0.6729], ["O", 0.3336, 0.1747, 0.6257], ["Ga", 0.8954, 0.5358, 0.7355], ["O", 0.9903, 0.9969, 0.9626], ["O", 0.0236, 0.6155, 0.769], ["O", 0.0016, 0.5062, 0.9647], ["La", 0.777, 0.4343, 0.8654], ["O", 0.6464, 0.9122, 0.8458], ["O", 0.8731, 0.3518, 0.7393], ["O", 0.5299, 0.2501, 0.8577], ["O", 0.0259, 0.8966, 0.7521], ["O", 0.1521, 0.9871, 0.6744], ["O", 0.9313, 0.6104, 0.6988], ["La", 0.2266, 0.9948, 0.7215], ["O", 0.2342, 0.5136, 0.9115], ["O", 0.0042, 0.4924, 0.628], ["La", 0.4587, 0.9792, 0.8654], ["O", 0.8537, 0.4021, 0.9095], ["O", 0.1516, 0.8393, 0.6273], ["O", 0.5508, 0.7432, 0.9079], ["O", 0.3943, 0.3011, 0.9115], ["O", 0.0023, 0.0176, 0.6258], ["La", 0.4351, 0.524, 0.9365], ["O", 0.9687, 0.1174, 0.905], ["O", 0.6554, 0.1372, 0.6854], ["O", 0.3588, 0.3322, 0.7903], ["O", 0.5194, 0.991, 0.6245], ["La", 0.6452, 0.1278, 0.7332], ["O", 0.0906, 0.3179, 0.7757], ["La", 0.1809, 0.0796, 0.9262], ["La", 0.8669, 0.7038, 0.794], ["O", 0.3418, 0.5207, 0.747], ["O", 0.192, 0.3383, 0.9639], ["O", 0.1634, 0.3395, 0.6247], ["Ga", 0.3824, 0.2847, 0.8715], ["La", 0.2268, 0.2299, 0.6631], ["La", 0.3176, 0.7832, 0.9287], ["Ga", 0.9969, 0.3252, 0.6414], ["O", 0.8513, 0.833, 0.6758], ["La", 0.745, 0.958, 0.933], ["La", 0.5264, 0.2353, 0.8018], ["La", 0.7555, 0.0005, 0.665], ["O", 0.2745, 0.7456, 0.8735], ["O", 0.6691, 0.8331, 0.6235], ["O", 0.2091, 0.1014, 0.868], ["O", 0.2036, 0.2107, 0.7249], ["La", 0.8653, 0.1221, 0.862], ["O", 0.1278, 0.9208, 0.81], ["O", 0.4588, 0.2915, 0.6859], ["O", 0.1541, 0.8203, 0.9616], ["O", 0.4381, 0.8639, 0.7611], ["O", 0.2168, 0.5522, 0.6934], ["O", 0.6548, 0.3372, 0.6284], ["O", 0.5069, 0.9898, 0.9624], ["La", 0.6288, 0.9243, 0.7948], ["O", 0.0017, 0.2445, 0.6758], ["O", 0.8279, 0.1639, 0.9641], ["O", 0.8373, 0.1742, 0.6245], ["Ga", 0.2884, 0.4607, 0.7844], ["O", 0.7208, 0.7833, 0.781], ["La", 0.4707, 0.393, 0.7333], ["La", 0.2499, 0.7969, 0.7913], ["La", 0.0149, 0.3385, 0.9322], ["O", 0.6374, 0.7926, 0.967], ["O", 0.3259, 0.8746, 0.6974], ["La", 0.798, 0.7871, 0.7246], ["O", 0.8035, 0.667, 0.9678], ["O", 0.3259, 0.6686, 0.6254], ["O", 0.3488, 0.9998, 0.9112], ["O", 0.997, 0.0907, 0.8246], ["O", 0.8926, 0.8056, 0.8515], ["O", 0.2691, 0.5877, 0.8088], ["Ga", 0.4959, 0.692, 0.6402], ["La", 0.6845, 0.516, 0.6641], ["O", 0.414, 0.4655, 0.8599], ["La", 0.9296, 0.3832, 0.7946], ["La", 0.8953, 0.6101, 0.9334], ["O", 0.3501, 0.1697, 0.964]]}, "structure_after_r2scan": {"lattice_angstrom": [[9.228, 5.328, 0.0], [-9.228, 5.328, 0.0], [0.0, 0.0, 46.412]], "sites_fractional": [["Si", 0.0002, 0.4987, 0.5919], ["Si", 0.164, 0.8336, 0.5913], ["Si", 0.001, 0.0033, 0.5905], ["Si", 0.1683, 0.3338, 0.5893], ["Si", 0.33, 0.6668, 0.5893], ["Si", 0.3347, 0.1664, 0.5906], ["Si", 0.5011, 0.5026, 0.5907], ["Si", 0.6694, 0.8345, 0.588], ["Si", 0.5009, 0.9958, 0.5898], ["Si", 0.6653, 0.3338, 0.5929], ["Si", 0.8372, 0.6692, 0.5907], ["Si", 0.831, 0.1659, 0.5896], ["C", 0.1636, 0.6665, 0.5776], ["C", 0.333, 0.9983, 0.5774], ["C", 0.1682, 0.1673, 0.5768], ["C", 0.3343, 0.5011, 0.5769], ["C", 0.4994, 0.8303, 0.5757], ["C", 0.5008, 0.3355, 0.5778], ["C", 0.6687, 0.6658, 0.5767], ["C", 0.8349, 0.0021, 0.5764], ["C", 0.6656, 0.1679, 0.5773], ["C", 0.8341, 0.4995, 0.5785], ["C", 0.0005, 0.8363, 0.5769], ["C", 0.0001, 0.3337, 0.577], ["Si", 0.1656, 0.6665, 0.5365], ["Si", 0.3329, 0.9994, 0.5366], ["Si", 0.1668, 0.1664, 0.5362], ["Si", 0.3339, 0.5001, 0.5361], ["Si", 0.4996, 0.8326, 0.5357], ["Si", 0.5004, 0.334, 0.5368], ["Si", 0.667, 0.6658, 0.5361], ["Si", 0.8338, 0.0004, 0.5359], ["Si", 0.6664, 0.1674, 0.5366], ["Si", 0.8334, 0.4994, 0.537], ["Si", 0.0002, 0.834, 0.5364], ["Si", 0.9997, 0.3336, 0.5363], ["C", 0.1667, 0.5, 0.5228], ["C", 0.3333, 0.8333, 0.5228], ["C", 0.1667, 1.0, 0.5228], ["C", 0.3333, 0.3333, 0.5228], ["C", 0.5, 0.6667, 0.5228], ["C", 0.5, 0.1667, 0.5228], ["C", 0.6667, 0.5, 0.5228], ["C", 0.8333, 0.8333, 0.5228], ["C", 0.6667, 1.0, 0.5228], ["C", 0.8333, 0.3333, 0.5228], ["C", 0.0, 0.6667, 0.5228], ["C", 0.0, 0.1667, 0.5228], ["Si", 0.1667, 0.5, 0.482], ["Si", 0.3333, 0.8333, 0.482], ["Si", 0.1667, 1.0, 0.482], ["Si", 0.3333, 0.3333, 0.482], ["Si", 0.5, 0.6667, 0.482], ["Si", 0.5, 0.1667, 0.482], ["Si", 0.6667, 0.5, 0.482], ["Si", 0.8333, 0.8333, 0.482], ["Si", 0.6667, 1.0, 0.482], ["Si", 0.8333, 0.3333, 0.482], ["Si", 0.0, 0.6667, 0.482], ["Si", 0.0, 0.1667, 0.482], ["C", 0.1667, 0.6667, 0.4684], ["C", 0.3333, 0.0, 0.4684], ["C", 0.1667, 0.1667, 0.4684], ["C", 0.3333, 0.5, 0.4684], ["C", 0.5, 0.8333, 0.4684], ["C", 0.5, 0.3333, 0.4684], ["C", 0.6667, 0.6667, 0.4684], ["C", 0.8333, 0.0, 0.4684], ["C", 0.6667, 0.1667, 0.4684], ["C", 0.8333, 0.5, 0.4684], ["C", 0.0, 0.8333, 0.4684], ["C", 0.0, 0.3333, 0.4684], ["Si", 0.1667, 0.6667, 0.4277], ["Si", 0.3333, 0.0, 0.4277], ["Si", 0.1667, 0.1667, 0.4277], ["Si", 0.3333, 0.5, 0.4277], ["Si", 0.5, 0.8333, 0.4277], ["Si", 0.5, 0.3333, 0.4277], ["Si", 0.6667, 0.6667, 0.4277], ["Si", 0.8333, 0.0, 0.4277], ["Si", 0.6667, 0.1667, 0.4277], ["Si", 0.8333, 0.5, 0.4277], ["Si", 0.0, 0.8333, 0.4277], ["Si", 0.0, 0.3333, 0.4277], ["C", 1.0, 0.5, 0.4143], ["C", 0.1667, 0.8333, 0.4143], ["C", 0.0, 0.0, 0.4143], ["C", 0.1667, 0.3333, 0.4143], ["C", 0.3333, 0.6667, 0.4143], ["C", 0.3333, 0.1667, 0.4143], ["C", 0.5, 0.5, 0.4143], ["C", 0.6667, 0.8333, 0.4143], ["C", 0.5, 1.0, 0.4143], ["C", 0.6667, 0.3333, 0.4143], ["C", 0.8333, 0.6667, 0.4143], ["C", 0.8333, 0.1667, 0.4143], ["Si", 1.0, 0.5, 0.3735], ["Si", 0.1667, 0.8333, 0.3735], ["Si", 0.0, 0.0, 0.3735], ["Si", 0.1667, 0.3333, 0.3735], ["Si", 0.3333, 0.6667, 0.3735], ["Si", 0.3333, 0.1667, 0.3735], ["Si", 0.5, 0.5, 0.3735], ["Si", 0.6667, 0.8333, 0.3735], ["Si", 0.5, 1.0, 0.3735], ["Si", 0.6667, 0.3333, 0.3735], ["Si", 0.8333, 0.6667, 0.3735], ["Si", 0.8333, 0.1667, 0.3735], ["C", 0.1667, 0.6667, 0.3599], ["C", 0.3333, 0.0, 0.3599], ["C", 0.1667, 0.1667, 0.3599], ["C", 0.3333, 0.5, 0.3599], ["C", 0.5, 0.8333, 0.3599], ["C", 0.5, 0.3333, 0.3599], ["C", 0.6667, 0.6667, 0.3599], ["C", 0.8333, 0.0, 0.3599], ["C", 0.6667, 0.1667, 0.3599], ["C", 0.8333, 0.5, 0.3599], ["C", 0.0, 0.8333, 0.3599], ["C", 0.0, 0.3333, 0.3599], ["H", 0.1667, 0.6667, 0.3368], ["H", 0.3333, 0.0, 0.3368], ["H", 0.1667, 0.1667, 0.3368], ["H", 0.3333, 0.5, 0.3368], ["H", 0.5, 0.8333, 0.3368], ["H", 0.5, 0.3333, 0.3368], ["H", 0.6667, 0.6667, 0.3368], ["H", 0.8333, 0.0, 0.3368], ["H", 0.6667, 0.1667, 0.3368], ["H", 0.8333, 0.5, 0.3368], ["H", 0.0, 0.8333, 0.3368], ["H", 0.0, 0.3333, 0.3368], ["Si", 0.0018, 0.5004, 0.9992], ["Si", 0.1616, 0.8307, 0.9972], ["Si", 0.9949, 0.9969, 0.9987], ["Si", 0.1687, 0.329, 0.9991], ["Si", 0.3347, 0.6679, 0.9993], ["Si", 0.3303, 0.1614, 0.9989], ["Si", 0.5011, 0.4991, 0.0098], ["Si", 0.6594, 0.8262, 0.0017], ["Si", 0.5005, 0.9974, 0.9979], ["Si", 0.6714, 0.3381, 0.9989], ["Si", 0.8315, 0.6692, 0.0015], ["Si", 0.8312, 0.1649, 0.9994], ["C", 0.1671, 0.667, 0.0124], ["C", 0.332, 0.9963, 0.0119], ["C", 0.1654, 0.1631, 0.013], ["C", 0.3327, 0.4991, 0.0136], ["C", 0.4972, 0.8326, 0.014], ["C", 0.4996, 0.3302, 0.013], ["C", 0.6659, 0.6653, 0.0164], ["C", 0.8292, 0.9969, 0.0132], ["C", 0.6655, 0.1679, 0.0124], ["C", 0.8354, 0.5017, 0.0133], ["C", 0.9999, 0.834, 0.0134], ["C", 0.0016, 0.3322, 0.0124], ["Si", 0.1669, 0.6677, 0.0534], ["Si", 0.3323, 0.9983, 0.0531], ["Si", 0.1656, 0.165, 0.0537], ["Si", 0.3324, 0.5001, 0.0552], ["Si", 0.4989, 0.8341, 0.0542], ["Si", 0.4999, 0.3317, 0.055], ["Si", 0.6673, 0.6672, 0.0562], ["Si", 0.8327, 0.9999, 0.0538], ["Si", 0.6665, 0.1667, 0.0534], ["Si", 0.8344, 0.5, 0.054], ["Si", 0.001, 0.8338, 0.0538], ["Si", 0.9999, 0.3326, 0.0535], ["C", 0.1667, 0.5, 0.0677], ["C", 0.3333, 0.8333, 0.0677], ["C", 0.1667, 1.0, 0.0677], ["C", 0.3333, 0.3333, 0.0677], ["C", 0.5, 0.6667, 0.0677], ["C", 0.5, 0.1667, 0.0677], ["C", 0.6667, 0.5, 0.0677], ["C", 0.8333, 0.8333, 0.0677], ["C", 0.6667, 1.0, 0.0677], ["C", 0.8333, 0.3333, 0.0677], ["C", 0.0, 0.6667, 0.0677], ["C", 0.0, 0.1667, 0.0677], ["Si", 0.1667, 0.5, 0.1085], ["Si", 0.3333, 0.8333, 0.1085], ["Si", 0.1667, 1.0, 0.1085], ["Si", 0.3333, 0.3333, 0.1085], ["Si", 0.5, 0.6667, 0.1085], ["Si", 0.5, 0.1667, 0.1085], ["Si", 0.6667, 0.5, 0.1085], ["Si", 0.8333, 0.8333, 0.1085], ["Si", 0.6667, 1.0, 0.1085], ["Si", 0.8333, 0.3333, 0.1085], ["Si", 0.0, 0.6667, 0.1085], ["Si", 0.0, 0.1667, 0.1085], ["C", 0.1667, 0.6667, 0.1221], ["C", 0.3333, 0.0, 0.1221], ["C", 0.1667, 0.1667, 0.1221], ["C", 0.3333, 0.5, 0.1221], ["C", 0.5, 0.8333, 0.1221], ["C", 0.5, 0.3333, 0.1221], ["C", 0.6667, 0.6667, 0.1221], ["C", 0.8333, 0.0, 0.1221], ["C", 0.6667, 0.1667, 0.1221], ["C", 0.8333, 0.5, 0.1221], ["C", 0.0, 0.8333, 0.1221], ["C", 0.0, 0.3333, 0.1221], ["Si", 0.1667, 0.6667, 0.1628], ["Si", 0.3333, 0.0, 0.1628], ["Si", 0.1667, 0.1667, 0.1628], ["Si", 0.3333, 0.5, 0.1628], ["Si", 0.5, 0.8333, 0.1628], ["Si", 0.5, 0.3333, 0.1628], ["Si", 0.6667, 0.6667, 0.1628], ["Si", 0.8333, 0.0, 0.1628], ["Si", 0.6667, 0.1667, 0.1628], ["Si", 0.8333, 0.5, 0.1628], ["Si", 0.0, 0.8333, 0.1628], ["Si", 0.0, 0.3333, 0.1628], ["C", 1.0, 0.5, 0.1762], ["C", 0.1667, 0.8333, 0.1762], ["C", 0.0, 0.0, 0.1762], ["C", 0.1667, 0.3333, 0.1762], ["C", 0.3333, 0.6667, 0.1762], ["C", 0.3333, 0.1667, 0.1762], ["C", 0.5, 0.5, 0.1762], ["C", 0.6667, 0.8333, 0.1762], ["C", 0.5, 1.0, 0.1762], ["C", 0.6667, 0.3333, 0.1762], ["C", 0.8333, 0.6667, 0.1762], ["C", 0.8333, 0.1667, 0.1762], ["Si", 1.0, 0.5, 0.217], ["Si", 0.1667, 0.8333, 0.217], ["Si", 0.0, 0.0, 0.217], ["Si", 0.1667, 0.3333, 0.217], ["Si", 0.3333, 0.6667, 0.217], ["Si", 0.3333, 0.1667, 0.217], ["Si", 0.5, 0.5, 0.217], ["Si", 0.6667, 0.8333, 0.217], ["Si", 0.5, 1.0, 0.217], ["Si", 0.6667, 0.3333, 0.217], ["Si", 0.8333, 0.6667, 0.217], ["Si", 0.8333, 0.1667, 0.217], ["C", 0.1667, 0.6667, 0.2306], ["C", 0.3333, 0.0, 0.2306], ["C", 0.1667, 0.1667, 0.2306], ["C", 0.3333, 0.5, 0.2306], ["C", 0.5, 0.8333, 0.2306], ["C", 0.5, 0.3333, 0.2306], ["C", 0.6667, 0.6667, 0.2306], ["C", 0.8333, 0.0, 0.2306], ["C", 0.6667, 0.1667, 0.2306], ["C", 0.8333, 0.5, 0.2306], ["C", 0.0, 0.8333, 0.2306], ["C", 0.0, 0.3333, 0.2306], ["H", 0.1667, 0.6667, 0.2536], ["H", 0.3333, 0.0, 0.2536], ["H", 0.1667, 0.1667, 0.2536], ["H", 0.3333, 0.5, 0.2536], ["H", 0.5, 0.8333, 0.2536], ["H", 0.5, 0.3333, 0.2536], ["H", 0.6667, 0.6667, 0.2536], ["H", 0.8333, 0.0, 0.2536], ["H", 0.6667, 0.1667, 0.2536], ["H", 0.8333, 0.5, 0.2536], ["H", 0.0, 0.8333, 0.2536], ["H", 0.0, 0.3333, 0.2536], ["La", 0.1813, 0.692, 0.6676], ["O", 0.4589, 0.1453, 0.7514], ["La", 0.1317, 0.0862, 0.7837], ["O", 0.4512, 0.9716, 0.8164], ["O", 0.7299, 0.9363, 0.7222], ["O", 0.9617, 0.3121, 0.8466], ["La", 0.6425, 0.6572, 0.8688], ["O", 0.3379, 0.655, 0.9643], ["O", 0.5047, 0.5226, 0.6273], ["O", 0.7573, 0.5254, 0.7506], ["La", 0.4891, 0.1093, 0.6592], ["La", 0.1068, 0.3429, 0.7219], ["O", 0.7242, 0.1515, 0.7875], ["O", 0.6735, 0.3558, 0.9636], ["Ga", 0.0578, 0.9304, 0.8449], ["Ga", 0.0016, 0.8582, 0.6472], ["O", 0.8499, 0.6797, 0.6261], ["O", 0.693, 0.132, 0.8954], ["O", 0.6018, 0.5898, 0.7066], ["La", 0.5255, 0.1746, 0.9299], ["O", 0.69, 0.4874, 0.8968], ["La", 0.2136, 0.4962, 0.8616], ["O", 0.7747, 0.4341, 0.8182], ["La", 0.455, 0.7158, 0.7188], ["O", 0.5349, 0.7784, 0.6727], ["O", 0.3376, 0.1668, 0.6255], ["Ga", 0.9201, 0.5252, 0.7359], ["O", 0.9876, 0.9983, 0.9638], ["O", 0.0362, 0.5973, 0.7708], ["O", 0.002, 0.5021, 0.9638], ["La", 0.7801, 0.3676, 0.8678], ["O", 0.6506, 0.8836, 0.8483], ["O", 0.8918, 0.3387, 0.7392], ["O", 0.5076, 0.2145, 0.8561], ["O", 0.0443, 0.8824, 0.7554], ["O", 0.1585, 0.9734, 0.6744], ["O", 0.9799, 0.6334, 0.703], ["La", 0.2368, 0.9786, 0.721], ["O", 0.2469, 0.495, 0.912], ["O", 0.0076, 0.4883, 0.6284], ["La", 0.4707, 0.9592, 0.8653], ["O", 0.9795, 0.4939, 0.9013], ["O", 0.1462, 0.8248, 0.6268], ["O", 0.58, 0.7205, 0.9093], ["O", 0.3691, 0.2693, 0.9109], ["O", 0.003, 0.0085, 0.6263], ["La", 0.4283, 0.5077, 0.9369], ["O", 0.9645, 0.1024, 0.9094], ["O", 0.6788, 0.1344, 0.6859], ["O", 0.3702, 0.3093, 0.7914], ["O", 0.5067, 0.9819, 0.6242], ["La", 0.658, 0.1068, 0.7336], ["O", 0.0968, 0.2814, 0.7758], ["La", 0.1548, 0.0516, 0.9273], ["La", 0.8705, 0.6722, 0.7933], ["O", 0.3485, 0.4988, 0.7485], ["O", 0.1902, 0.3372, 0.9642], ["O", 0.1649, 0.334, 0.6248], ["Ga", 0.3715, 0.2609, 0.8706], ["La", 0.2291, 0.217, 0.6626], ["La", 0.2506, 0.7316, 0.9263], ["Ga", 0.9988, 0.32, 0.6417], ["O", 0.8546, 0.8101, 0.6746], ["La", 0.7299, 0.953, 0.9342], ["La", 0.5395, 0.2164, 0.8022], ["La", 0.769, 0.9884, 0.6659], ["O", 0.2946, 0.7261, 0.8727], ["O", 0.6701, 0.8313, 0.6231], ["O", 0.1808, 0.1027, 0.8638], ["O", 0.2206, 0.1982, 0.7217], ["La", 0.8859, 0.0728, 0.8621], ["O", 0.1145, 0.853, 0.8161], ["O", 0.4749, 0.3026, 0.6838], ["O", 0.1484, 0.8239, 0.9616], ["O", 0.4634, 0.8446, 0.7628], ["O", 0.2344, 0.5439, 0.6941], ["O", 0.658, 0.337, 0.6282], ["O", 0.51, 0.9936, 0.9626], ["La", 0.6538, 0.9056, 0.7964], ["O", 0.0097, 0.2364, 0.6754], ["O", 0.8293, 0.164, 0.9642], ["O", 0.8374, 0.1687, 0.6251], ["Ga", 0.2923, 0.4294, 0.7852], ["O", 0.7249, 0.754, 0.7786], ["La", 0.4822, 0.3773, 0.7331], ["La", 0.2663, 0.7685, 0.7924], ["La", 0.0149, 0.329, 0.9319], ["O", 0.6367, 0.7908, 0.9679], ["O", 0.3525, 0.8754, 0.6987], ["La", 0.8207, 0.774, 0.7249], ["O", 0.8077, 0.6768, 0.9676], ["O", 0.3269, 0.6651, 0.6249], ["O", 0.3324, 0.9676, 0.909], ["O", 0.9599, 0.0052, 0.8193], ["O", 0.8988, 0.8163, 0.8671], ["O", 0.258, 0.5483, 0.809], ["Ga", 0.4972, 0.6906, 0.6391], ["La", 0.683, 0.5265, 0.6622], ["O", 0.408, 0.4445, 0.8601], ["La", 0.942, 0.3589, 0.7946], ["La", 0.8568, 0.5699, 0.9338], ["O", 0.3401, 0.1657, 0.964]]}, "definitions": "The barrier for holes is the channel's valence edge less the insulator's, and that for electrons is the insulator's conduction edge less the channel's. By our own rule, the glass's valence edge passes over one filled level for every 20 anions, which in oxides usually puts it 0.2 to 0.7 eV under the highest, and with nitrogen can put it further. Its conduction edge passes over up to as many empty levels that are spread over fewer than ten atoms.", "run_times": ["r²SCAN and HSE06 on the channel's crystal (8 atoms): 8 s on 16 vCPUs (Intel Xeon).", "melt, quench and vibrations of the glass with PET-MAD, 6 runs (100 atoms): 1,781 to 2,441 s each on 4 vCPUs (AMD EPYC).", "r²SCAN relaxation of the glass in the DFT code, 6 runs (100 atoms): 227 to 1,000 s each on 16 vCPUs (AMD EPYC, Intel Xeon).", "levels of the glass in the DFT code, once with HSE06 and twice with dielectric-dependent PBE0, 6 runs (100 atoms): 299 to 609 s each on 16 vCPUs (AMD EPYC).", "melt and quench of the insulator on the channel with PET-MAD, 10 runs (270 atoms): 786 to 2,167 s each on 16 vCPUs (AMD EPYC, Intel Xeon).", "r²SCAN relaxation of the stack in the DFT code, 10 runs (366 atoms): 319 to 1,070 s each on 16 vCPUs (AMD EPYC, Intel Xeon)."]}